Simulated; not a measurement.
{"formula": "Ag6SeF12", "space_group": "R-3", "property": "electric field gradients and quadrupole couplings", "method": {"name": "r²SCAN", "program": "dft", "known_error": "In our tests on 74 crystals, none a known magnet or with a U, 83 quadrupole couplings lay typically 10% from the measured ones, but small ones can be far off, and in four salts with nearly degenerate d orbitals Fe's Mössbauer splittings were mostly 1.6 to 3 times too large."}, "notes": ["The gradients are for atoms at rest. Vzz is the tensor's principal value of largest size. A site's number counts its element's sites in the structure's order.", "The gradients are those of the magnetic state, whose order, uneven filling of the orbitals or slight distortion can give a site a gradient or an asymmetry that the structure's symmetry forbids. Where it makes a site's atoms differ, the largest is given.", "The remaining notes are on the crystal's structure and ground state.", "Without a U, r²SCAN can turn an insulating oxide or halide with moments into a metal.", "r²SCAN can give a metal moments that are too large, or that the real one lacks, and can choose the wrong order."], "caution": "Some of these results are doubtful; see the notes after them.", "structure": {"cell": {"a": 10.117, "c": 9.658}, "sites": [["Ag", "18f", 0.0401, 0.2476, 0.6475], ["Se", "3a", 0, 0, 0], ["F", "18f", 0.0191, 0.2325, 0.3997], ["F", "18f", 0.0569, 0.1792, 0.8866]], "relaxed_in": "r²SCAN", "starting_structure": "a calculated one from the Open Quantum Materials Database"}, "values": {"sites": {"Ag": {"Vzz_1e21_V_per_m2": 2.3, "asymmetry": 0.73, "Vzz_axis": "at 52° to its shortest bond (to F)"}, "Se": {"Vzz_1e21_V_per_m2": 0.51, "asymmetry": 0.0}, "F1": {"Vzz_1e21_V_per_m2": 5.96, "asymmetry": 0.56}, "F2": {"Vzz_1e21_V_per_m2": 13.8, "asymmetry": 0.13}}}, "ground_state": {"method": "r²SCAN", "program": "dft", "energy_above_hull_meV_per_atom": 32, "magnetic_order": "ferromagnetic"}, "notes_on_the_results": {"notes": ["By Löwdin's projections, Ag's d orbitals hold 9.74 electrons, and dxy + dx²−y² − (dxz + dyz)/2 − dz² is 0.00, with z along the axis of Vzz. These counts move charge from anions to cations, so they compare only between sites with like neighbours, and to about 0.03 electron. A positive imbalance makes Vzz more positive, but uneven p orbitals, which aren't counted, often outweigh it.", "At Se, F1 and F2, a coarser mesh of k-points may change the gradient by up to a quarter, or by 0.04 × 10²¹ V/m² where it is small.", "The remaining notes are on the crystal's structure and ground state.", "The ground state's Fermi level lies about 0.3 eV below a gap of about 2.1 eV, with 2 holes between them for every 19 atoms."]}, "run_times": {"this_property": ["r²SCAN single point with electric field gradients, 2 runs (19 atoms, spin-polarised): 34 s (320 k-points) and 71 s (800 k-points) on 16 vCPUs (AMD EPYC).", "r²SCAN single point (19 atoms, 324 k-points, spin-polarised): 46 s on 16 vCPUs (AMD EPYC).", "Together these used 40 vCPU-minutes."]}}